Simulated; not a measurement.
{"formula": "UH2Cl2", "space_group": "R-3m", "property": "electric field gradients and quadrupole couplings", "method": {"name": "r²SCAN+rVV10", "program": "dft", "known_error": "In our tests on 74 crystals, none a known magnet or with a U, 83 quadrupole couplings lay typically 10% from the measured ones, but small ones can be far off, and in four salts with nearly degenerate d orbitals Fe's Mössbauer splittings were mostly 1.6 to 3 times too large."}, "notes": ["The gradients are for atoms at rest. Vzz is the tensor's principal value of largest size. A coupling is the size of eQVzz/h, for the isotope's tabulated quadrupole moment Q (Stone, IAEA, INDC(NDS)-0833, 2021).", "Spin–orbit coupling is left out, which can move the gradients at and beside U. In our tests it moved some heavy elements' by next to nothing, and Bi's in Bi₂Se₃ by over half.", "The gradients are those of the magnetic state, whose order, uneven filling of the orbitals or slight distortion can give a site a gradient or an asymmetry that the structure's symmetry forbids. Where it makes a site's atoms differ, the largest is given. An NQR line leaves out the hyperfine field of that order, which would split it.", "Our tests had no ²H.", "The remaining notes are on the crystal's structure and ground state.", "A partly filled 5f shell has several states in r²SCAN, and a calculation can end in one that is up to 0.1 eV per atom above the lowest, with another gap and another ranking of the magnetic orders.", "The ground state's moments on uranium are the spins alone, without the orbital moments that spin–orbit coupling brings. The real moments on uranium, and their order, may be quite different, or they may vanish.", "r²SCAN puts the filled 5f levels of uranium too high and the empty ones too low, so the real gap may be much wider than r²SCAN's, as it was by 1.5 to 2 eV in our tests of three dioxides.", "With spin–orbit coupling a gap in r²SCAN+rVV10 is usually too narrow, so it needn't be nearer the real one than the gap without.", "r²SCAN+rVV10 can choose the wrong magnetic order, or give one to a crystal that really has none."], "caution": "The crystal's structure or ground state is in some doubt; see the notes after the results.", "structure": {"cell": {"a": 3.652, "c": 20.955}, "sites": [["U", "3a", 0, 0, 0], ["H", "6c", 0, 0, 0.3558], ["Cl", "6c", 0, 0, 0.2376]], "relaxed_in": "r²SCAN+rVV10", "starting_structure": "a calculated one from the Alexandria database"}, "values": {"sites": {"U": {"Vzz_1e21_V_per_m2": null}, "H": {"Vzz_1e21_V_per_m2": -0.59, "asymmetry": 0.04, "isotope": "2H", "quadrupole_coupling_size_MHz": 0.041, "highest_NQR_line_MHz": 0.031}, "Cl": {"Vzz_1e21_V_per_m2": 1.2, "asymmetry": 0.23, "Vzz_axis": "at 15° to the line to its nearest atom, an H", "isotope": "35Cl", "quadrupole_coupling_size_MHz": 2.38, "highest_NQR_line_MHz": 1.2}}}, "ground_state": {"method": "r²SCAN+rVV10", "program": "dft", "energy_above_hull_meV_per_atom": 94, "magnetic_order": "ferromagnetic", "kind_of_order_is_decided_in_this_method": false}, "notes_on_the_results": {"notes": ["In 10²¹ V/m², Vzz comes out as +42.9 (asymmetry 0.55) at U. That isn't given as a value, since the f shell may be partly filled, and this calculation can't be relied on for which of its orbitals are filled.", "By Löwdin's projections, Cl's p orbital along the axis of Vzz holds 1.74 electrons, and the two across it 1.76 each on average. These counts move charge from anions to cations, so they compare only between sites with like neighbours, and to about 0.03 electron. In our tests an imbalance of under 0.2 electron followed the gradient poorly.", "The remaining notes are on the crystal's structure and ground state.", "The magnetic order is undecided, since the lowest states are too close to rank with confidence.", "A distortion to a lower symmetry strains the crystal by up to 1.3% and shifts atoms by up to 0.01 Å, which is averaged out in the structure that is given."]}, "run_times": {"this_property": ["r²SCAN+rVV10 single point with electric field gradients (5 atoms, 500 k-points, spin-polarised): 80 s on 4 vCPUs (Intel Xeon).", "r²SCAN+rVV10 single point (5 atoms, 500 k-points, spin-polarised): 99 s on 4 vCPUs (Intel Xeon).", "Together these used 12 vCPU-minutes."]}}